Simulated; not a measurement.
{"material": "amorphous Ge₂₀Se₄₂Te₃₈", "nominal_atomic_percent": {"Ge": 20.0, "Se": 42.0, "Te": 38.0}, "how_its_cells_were_made": "A learned potential (a NEP) cooled 6 melts of about 100 atoms (starting temperature 1200 K) at 0.7 K/ps, under 0.3 GPa, and another, PET-MAD, annealed them. VASP, in r²SCAN+rVV10 without spin, then relaxed each glass's atoms and volume at 0 K. The melts were cooled under a load, which was chosen to bring six trial glasses near their measured densities. So fast a quench leaves more disorder than a real glass has, and the composition may really crystallise or unmix.", "cell": "Number 3 of 6. One cell's values scatter about the glass's.", "atoms_in_the_cell": {"Ge": 20, "Se": 42, "Te": 38}, "structure": {"method": "A learned potential's quench, last relaxed in r²SCAN+rVV10 by our DFT code.", "cubic_cell_side_angstrom": 14.813, "positions_angstrom": {"Ge": [[14.58, 11.12, 8.8], [1.71, 14.8, 13.62], [9.46, 1.79, 11.97], [14.67, 11.97, 11.98], [6.49, 0.49, 2.32], [8.79, 14.08, 14.67], [2.81, 0.11, 2.46], [3.03, 7.59, 6.73], [10.75, 12.36, 2.6], [5.16, 1.63, 7.43], [6.89, 9.46, 11.71], [12.18, 12.11, 7.19], [1.6, 3.28, 14.62], [4.44, 7.52, 13.44], [5.14, 5.37, 6.96], [9.64, 10.76, 13.53], [7.79, 2.69, 9.28], [6.61, 12.17, 9.15], [9.07, 10.36, 7.34], [8.08, 7.5, 6.65]], "Se": [[8.92, 12.86, 12.65], [4.76, 0.09, 3.89], [0.85, 7.37, 5.78], [13.06, 12.29, 3.39], [0.61, 12.99, 10.0], [10.11, 4.57, 14.65], [10.95, 13.92, 0.81], [12.25, 10.78, 9.18], [4.77, 6.97, 5.21], [5.85, 9.98, 9.66], [10.65, 11.03, 5.65], [3.48, 6.06, 8.5], [5.22, 7.5, 0.9], [12.45, 12.62, 12.36], [5.76, 12.72, 7.01], [9.02, 12.09, 8.96], [0.06, 1.45, 14.55], [8.6, 0.99, 3.25], [8.89, 3.9, 11.02], [11.69, 1.18, 12.13], [9.9, 8.22, 8.0], [6.35, 7.17, 12.05], [9.28, 9.41, 11.62], [4.89, 3.33, 5.77], [2.64, 0.61, 11.62], [0.35, 5.27, 0.35], [5.43, 2.89, 9.48], [7.12, 5.95, 8.13], [1.0, 9.29, 9.73], [8.3, 6.85, 4.33], [6.8, 13.4, 0.94], [5.88, 10.93, 13.31], [3.64, 0.17, 0.21], [14.47, 11.84, 6.53], [8.35, 0.42, 10.18], [14.53, 9.56, 11.72], [8.32, 10.19, 0.6], [1.11, 12.52, 13.92], [3.27, 9.84, 7.45], [8.47, 1.59, 14.12], [8.6, 2.67, 7.11], [7.05, 9.65, 6.33]], "Te": [[13.32, 1.22, 6.27], [1.55, 12.66, 2.65], [3.36, 3.71, 1.8], [0.89, 3.72, 6.6], [3.15, 14.81, 7.48], [12.97, 2.73, 10.42], [1.38, 6.15, 3.62], [2.7, 3.56, 12.26], [11.6, 3.01, 1.38], [11.71, 6.76, 11.67], [11.35, 4.09, 5.0], [12.87, 6.62, 8.22], [7.26, 0.16, 6.91], [2.74, 11.06, 5.26], [1.13, 1.94, 3.38], [14.63, 9.05, 1.16], [1.53, 1.88, 8.64], [9.19, 13.51, 4.35], [13.55, 4.75, 12.17], [7.52, 6.28, 0.69], [13.32, 9.71, 3.49], [7.07, 4.46, 2.67], [13.52, 4.71, 2.33], [12.15, 10.77, 14.17], [13.4, 0.74, 3.48], [5.11, 10.7, 3.79], [2.25, 8.39, 2.21], [11.34, 14.56, 7.47], [10.81, 6.58, 3.94], [11.2, 6.85, 14.41], [10.95, 4.72, 7.68], [10.43, 9.75, 2.06], [6.06, 14.2, 10.79], [3.65, 11.28, 1.49], [5.78, 2.69, 0.86], [2.3, 6.36, 12.59], [3.6, 9.91, 12.86], [0.06, 4.92, 9.05]]}}, "density": {"method": "The volume that VASP's r²SCAN+rVV10 gave after the learned potential's quench.", "known_error": "It was about 4% under the measured density in 32 chalcogenide glasses and films.", "g_per_cm3": 4.91}, "thermal_conductivity": {"method": "Calculated by the harmonic theory of Allen and Feldman, in r²SCAN+rVV10 without spin, by our plane-wave PAW DFT code. That relaxed the cell's atoms again at its volume, to 0.003 eV/Å, and found its force constants by perturbation theory, at 300 eV and Γ. They were interpolated to 4×4×4 wavevectors, with the long-ranged forces of the Born charges. A mode's diffusivity sums its couplings to the others by the heat flux, and we gave that sum's delta function a Gaussian's standard deviation of 0.33 meV, which is four spacings of the lower half of the modes. The modes have Bose–Einstein statistics, and the structure is frozen at every temperature. Anharmonicity, the long free paths of sound waves, any electrons' heat and a film's interfaces are left out.", "known_error": "It usually reads low, and it failed its check on changes. For about 35 chalcogenide glasses and films at room temperature, it gave a median of about 0.75 of the measured value, and 0.6 to 1.15 for eight in ten. Most bulk selenides read about 0.7, as did Ge₂Sb₂Te₅, the best-measured film, while one laboratory's films and two Te-rich glasses mostly read high. It followed the changes among bulk Ge–Ga–Se glasses, but among like tellurides it did worse than assuming none. Other temperatures are unchecked, and many such glasses soften or crystallise below 600 K.", "at_300_k_w_per_m_k": 0.129, "along_x_y_and_z_at_300_k_w_per_m_k": [0.136, 0.13, 0.12], "by_temperature_w_per_m_k": {"100 K": 0.119, "150 K": 0.125, "200 K": 0.127, "250 K": 0.128, "300 K": 0.129, "400 K": 0.129, "500 K": 0.13, "600 K": 0.13}}, "dielectric_response": {"method": "Perturbation theory in r²SCAN+rVV10 by our DFT code, on one shifted k-point, with the ions' part from the harmonic modes at Γ. One soft mode can dominate that part in a cell.", "known_error": "These weren't checked against measurements, and defect levels in a quenched cell's gap can inflate them. In 99 chalcogenide cells the electronic constant was a median 6% above that of a method in VASP, and the static one 9%.", "electronic_dielectric_constant": 10.4, "static_dielectric_constant": 15.7, "mean_born_charges_e": {"Ge": 2.53, "Se": -1.41, "Te": 0.22}}, "run_times": ["r²SCAN+rVV10 relaxation, perturbation theory with a field and Allen–Feldman sums in our DFT code (100 atoms): 2,880 s on 16 vCPUs (AMD EPYC)."]}